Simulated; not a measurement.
{"formula": "La3Mg2Ga", "space_group": "P-3m1", "property": "electric field gradients and quadrupole couplings", "method": {"name": "r²SCAN", "program": "dft", "known_error": "In our tests on 74 crystals, 83 quadrupole couplings of various elements lay typically 10% from the measured ones, and within 25% four times in five, though small ones can be far off."}, "notes": ["The gradients are for atoms at rest. Vzz is the tensor's principal value of largest size. A coupling is the size of eQVzz/h, for the isotope's tabulated quadrupole moment Q (Stone, IAEA, INDC(NDS)-0833, 2021). A site's number counts its element's sites in the structure's order."], "caution": "Some of these results are doubtful; see the notes after them.", "structure": {"cell": {"a": 5.511, "c": 6.744}, "sites": [["La", "1a", 0, 0, 0], ["La", "2d", "1/3", "2/3", 0.3529], ["Mg", "2d", "1/3", "2/3", 0.8566], ["Ga", "1b", 0, 0, 0.5]], "relaxed_in": "r²SCAN", "starting_structure": "a guess, made by putting other elements into a known structure and scaling its cell"}, "values": {"sites": {"La1": {"Vzz_1e21_V_per_m2": -5.01, "asymmetry": 0.0, "isotope": "139La", "quadrupole_coupling_size_MHz": 24.9, "highest_NQR_line_MHz": 5.34}, "La2": {"Vzz_1e21_V_per_m2": 2.39, "asymmetry": 0.0, "isotope": "139La", "quadrupole_coupling_size_MHz": 11.9, "highest_NQR_line_MHz": 2.55}, "Mg": {"Vzz_1e21_V_per_m2": 0.1, "asymmetry": 0.0, "isotope": "25Mg", "quadrupole_coupling_size_MHz": 0.472, "highest_NQR_line_MHz": 0.142}, "Ga": {"Vzz_1e21_V_per_m2": 0.15, "asymmetry": 0.0, "Vzz_axis": "along c (towards a neighbouring La)", "isotope": "69Ga", "quadrupole_coupling_size_MHz": 0.635, "highest_NQR_line_MHz": 0.317}}}, "ground_state": {"method": "r²SCAN", "program": "dft", "energy_above_hull_meV_per_atom": 43, "magnetic_order": "none"}, "notes_on_the_results": {"notes": ["By Löwdin's projections, Ga's p orbital along the axis of Vzz holds 0.84 electrons, and the two across it 0.81 each on average. These counts move charge from anions to cations, so they compare only between sites with like neighbours, and to about 0.03 electron. In our tests an imbalance of under 0.2 electron followed the gradient poorly.", "At La1, La2 and Mg, a coarser mesh of k-points may change the gradient by up to a quarter, or by 0.04 × 10²¹ V/m² where it is small.", "The remaining notes are on the crystal's structure and ground state.", "Another structure of this formula, one from Alexandria in space group Cmmm, lies 11 meV per atom below the crystal."]}, "run_times": {"this_property": ["r²SCAN single point with electric field gradients (6 atoms, 2,304 k-points): 9 s on 16 vCPUs (AMD EPYC).", "r²SCAN single point with electric field gradients (6 atoms, 1,152 k-points): 23 s on 4 vCPUs (Intel Xeon).", "r²SCAN single point (6 atoms, 486 k-points): 36 s on 4 vCPUs (Intel Xeon).", "Together these used 6.3 vCPU-minutes."]}}